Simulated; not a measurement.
{"stack_from_the_bottom_up": "Mo(110) | Mo-terminated Mo3Si(001)", "subject": "The electrical resistance and the adhesion of a clean, sharp join of two conductors, as at the floor of a via in a chip's wiring.", "series": ["Sharp joins with Mo(110) (what changes is the other conductor, and with it the match of the lattices)", "Sharp joins with Mo-terminated Mo3Si(001) (what changes is the other conductor, and with it the match of the lattices)"], "method": {"structure": "Plane-wave PAW r²SCAN in our DFT code, at 0 K, with a smooth cutoff centred on 450 eV and no spin–orbit coupling. The slab has 195 atoms and 142 Å², with vacuum beyond it and a dipole correction. Its crystals share one plane lattice, at which each bulk was relaxed along the normal. Each lead's outer planes keep that bulk's spacing, and the upper ones move as one block. The rest was relaxed with 6 k-points in the plane and 0.2 eV of Gaussian smearing, without spin.", "search": "The learned potentials PET-MAD-XS and PET-MAD proposed forms, in 720 relaxations and short anneals. Those varied each crystal's translation and twin, and the number of each lead's atoms at its face (by whole formula units), which come from or go to its bulk. 2 of 2 independent searches ended within 0.01 J/m² of PET-MAD's lowest. r²SCAN relaxed 6 forms, and the lowest is given, whose start PET-MAD had put 0.18 J/m² over its own. The potentials' search kept only forms whose leads stayed within 0.8 Å of their sites beneath their outermost atoms. This one went beyond that as r²SCAN relaxed it, so forms of its sort weren't searched, and a lower one may exist. Nor do the quoted tests of the relaxed depth cover such a form. The faces, their terminations and orientation, and the repeat were chosen, and not searched. Each material's atoms were kept near their own face, so deeper mixing and reaction weren't tried.", "resistance": "Landauer transmission at zero bias between two semi-infinite perfect crystals, from plane-wave PAW DFT in our DFT code, in r²SCAN, PBEsol and LAK (the meta-GGA of Lebeda, Aschebrock and Kümmel), all on one structure. The junction's potential comes from a slab of 433 atoms, with about 15 Å or more of each crystal, k-points that span 38 Å or more, a Gaussian smearing of 0.1 eV and no search for lower electronic states. Each crystal's potential comes from a bulk run of its own. The plane waves fade out smoothly around 450 eV in r²SCAN, 300 eV in PBEsol and 570 eV in LAK. The conductance per area, G, is averaged over the electrons' energies at 300 K, with the atoms at rest, and is summed over 42 inequivalent k-points in r²SCAN, on a fixed mesh of 10×8. With G₁ and G₂ the perfect crystals' ballistic conductances, the specific resistance is 1/G − (1/G₁ + 1/G₂)/2, a formula that takes the arriving electrons' directions to be randomised. 1 fΩ m² is 10⁻¹⁵ Ω m².", "adhesion": "The work of adhesion parts two materials. A bare lead is left with a perfect, pure face, for which any atoms come from or go to its bulk. The upper Mo3Si was also relaxed bare from its form in the stack, which ended 0.28 J/m² (5.7% of the work) over that face. Each half keeps the stack's plane lattice, and was shaken and relaxed by r²SCAN, with no search for reconstructions. The energies are single points with 12 k-points and 0.15 eV of smearing, extrapolated to none, each with a search for lower electronic states, which tries other magnetic orders in r²SCAN only. PBEsol and RPBE use r²SCAN's structures, scaled evenly to their own mean volume of the two leads."}, "checks_and_errors": {"resistance": "This method missed its lab check. On sharp joins of 27 pairs of elemental metals, the main method differed from the resistances measured in cold, mostly sputtered multilayers by a factor of 1.8 on average, with 16 too high, and several off by over threefold. A magnet counted by a quarter of the sum of its two spins' resistances. Without the 4 pairs that mix most in those samples the mean factor was 1.6. Where two pairs' measurements differ by over 75%, it ordered them rightly 83% of the time. Through a layer of h-BN it was many orders of magnitude under the one measurement, whose transferred sheet may not have been in clean contact. We found no usable measurement for a conducting liner, a residue or a compound's join. As a second code, SIESTA with TBtrans repeated 88 of our smaller junctions in PBEsol, on the same structures and by the same formula. Of those, 53 had a liner or residue, and 81 were drawn at random. It gave no result on 2 more. It hadn't finished 2 more. Our DFT code's whole resistance differed from SIESTA's by a median 1.9%, and by at most 17%.", "adhesion": "Works of adhesion missed our lab check, on 12 similar pairs, nearly all with Cu. Clean cells at 0 K differed from the measurements, most of which were made hot, by 99% of their size on average (10 too high).", "our_tests_of_these_stacks": "In 12 stacks, longer leads with refined k-points moved the resistance by under 4%, but by 9% through graphene. In eight, denser k-points moved the work by under 1%. Relaxing 4 Å more of each lead moved the work by up to 3%, and the resistance by up to 4% in six joins and by 5, 9 and 21% through three crystalline films. In 12 joins drawn at random, a search of twice the effort from another seed found a form over 0.01 J/m² lower once, by 0.02 J/m². Another orientation can change both values far more. ", "limits": "A real join is often rough, mixed or contaminated. A small repeat has no widely spaced misfit dislocations, and fixes the crystals' orientation and strain."}, "layers_in_r²SCAN": {"lower Mo": {"crystal": "bcc", "surface_cells": 20, "principal_strains_in_the_plane_percent": [2.0, -1.0], "strain_along_the_normal_percent": -0.2}, "upper Mo3Si": {"crystal": "A15", "surface_cells": 6, "principal_strains_in_the_plane_percent": [1.0, -1.9], "strain_along_the_normal_percent": 0.3, "least_angle_between_its_closest_rows_and_those_of_the_crystal_below_deg": 10}, "atoms_added_to_the_lower_and_the_upper_lead's_perfect_face": [-7, 0]}, "resistance": {"by_method": {"r²SCAN": {"specific_resistance_fOhm_m2": 1.49, "conductance_per_fOhm_m2": 0.3918, "perfect_crystal's_ballistic_conductance_per_fOhm_m2": {"lower Mo": 1.14, "upper Mo3Si": 0.801}, "percent_of_channels_reflected": {"lower Mo": 65.7, "upper Mo3Si": 51.1}, "percent_that_must_reflect_for_want_of_a_channel_at_the_same_wavevector_of_this_cell": {"lower Mo": 30.0, "upper Mo3Si": 0.0}, "change_in_the_resistance_on_every_other_k_point_percent": -0.2}, "PBEsol": {"specific_resistance_fOhm_m2": 1.44, "conductance_per_fOhm_m2": 0.4015, "perfect_crystal's_ballistic_conductance_per_fOhm_m2": {"lower Mo": 1.19, "upper Mo3Si": 0.794}, "percent_of_channels_reflected": {"lower Mo": 66.2, "upper Mo3Si": 49.4}, "percent_that_must_reflect_for_want_of_a_channel_at_the_same_wavevector_of_this_cell": {"lower Mo": 33.0, "upper Mo3Si": 0.0}, "change_in_the_resistance_on_every_other_k_point_percent": -1.1}, "LAK": {"specific_resistance_fOhm_m2": 1.56, "conductance_per_fOhm_m2": 0.3798, "perfect_crystal's_ballistic_conductance_per_fOhm_m2": {"lower Mo": 1.1, "upper Mo3Si": 0.811}, "percent_of_channels_reflected": {"lower Mo": 65.4, "upper Mo3Si": 53.2}, "percent_that_must_reflect_for_want_of_a_channel_at_the_same_wavevector_of_this_cell": {"lower Mo": 27.0, "upper Mo3Si": 1.0}, "change_in_the_resistance_on_every_other_k_point_percent": -0.3}}, "range_across_methods_as_percent_of_their_mean": 8.1, "what_it_adds_to_a_via_of_10_by_10_nm_in_r²SCAN_ohm": 14.9, "specific_resistance_if_the_join_scattered_every_electron_at_random_from_r²SCAN's_leads_fOhm_m2": 1.06}, "adhesion": {"lower Mo | upper Mo3Si": {"work_of_adhesion_J_m2": {"r²SCAN": 4.83, "PBEsol": 5.1, "RPBE": 4.22}, "work_functions_of_the_parted_faces_in_r²SCAN_eV": {"lower half": 4.53, "upper half": 4.01}}}, "other_low_forms": [{"r²SCAN_energy_over_the_given_form_J_m2": 0.1, "PBEsol_single_point_energy_over_the_given_form_J_m2": 0.094, "RPBE_single_point_energy_over_the_given_form_J_m2": 0.098, "atoms_added_to_the_lower_and_the_upper_lead's_perfect_face": [-6, 0], "r²SCAN_specific_resistance_fOhm_m2": 1.42, "doubts": ["Some of these results are doubtful; see the notes after them."], "notes": ["It's the lowest relaxed form whose leads are whole, and rebuilt ones that aren't listed may lie under it."], "notes_on_the_results": {"doubts": ["In r²SCAN: a crystal's potential in the slab strays from its bulk's by over 0.15 eV somewhere, so the slab may be too short."]}}], "with_copper_for_comparison": {"Cu(111) | Mo(110)": {"specific_resistance_fOhm_m2": {"r²SCAN": 1.46, "PBEsol": 1.39, "LAK": 1.53}, "work_of_adhesion_J_m2": {"r²SCAN": 3.58, "PBEsol": 3.82, "RPBE": 2.85}}, "Cu(111) | Mo-terminated Mo3Si(001)": {"specific_resistance_fOhm_m2": {"r²SCAN": 1.91, "PBEsol": 1.9, "LAK": 1.9}, "work_of_adhesion_J_m2": {"r²SCAN": 3.56, "PBEsol": 3.83, "RPBE": 2.85}}}, "bonds_and_charges_in_r²SCAN": {"lower Mo | upper Mo3Si": {"spacing_of_the_two_first_layers_A": 0.31, "their_ranges_of_heights_A": [0.39, 0.42], "pairs_of_the_two_materials": {"Mo-Si": {"shortest_A": 2.52, "within_3.07_A": {"per_nm2": 6.3, "mean_A": 2.65}}, "Mo-Mo": {"shortest_A": 2.55, "within_3.48_A": {"per_nm2": 60.7, "mean_A": 2.95}}}, "atoms_at_the_interface": {"lower Mo": {"Mo": {"atoms": 13, "mean_bader_charge_e": -0.01}}, "upper Mo3Si": {"Mo": {"atoms": 7, "mean_bader_charge_e": 0.18}}}}, "the leads' deeper relaxed planes": {"lower Mo": {"Mo": {"atoms": 40, "mean_bader_charge_e": 0.02}}, "upper Mo3Si": {"Si": {"atoms": 12, "mean_bader_charge_e": -0.64}, "Mo": {"atoms": 35, "mean_bader_charge_e": 0.19}}}, "net_bader_charge_e_per_nm2": {"lower Mo": 0.2, "upper Mo3Si": -0.2}}, "notes": ["The first layers of the lower Mo and the upper Mo3Si interlock, with mean heights under 0.5 Å apart, so that interface has one mixed layer.", "The upper Mo3Si is partly rebuilt. In each repeat 2 Mo sites, up to 1.2 Å beneath its perfect face, have no such atom within 0.8 Å. The nearest Mo to the worst of them is 1.58 Å away, at about the same depth.", "In r²SCAN, PBEsol and LAK: a crystal's potential in the slab strays from its bulk's by over 0.15 eV somewhere, so the slab may be too short."], "structure": {"about": "The relaxed slab. Its first 40 atoms and its next 48 are perfect crystal, which the lower and the upper lead continue.", "cell_A": [[10.9177, 0.0, 0.0], [4.0033, 12.984, 0.0], [0.0, 0.0, 34.0]], "atoms_A": [["Mo", 3.785, 5.194, 8.723], ["Mo", 2.948, 7.79, 8.723], ["Mo", 13.029, 10.387, 8.723], ["Mo", 8.188, 0.0, 8.723], ["Mo", 7.351, 2.597, 8.723], ["Mo", 6.514, 5.194, 8.723], ["Mo", 5.677, 7.79, 8.723], ["Mo", 4.84, 10.387, 8.723], ["Mo", 0.0, 0.0, 8.723], ["Mo", 10.081, 2.597, 8.723], ["Mo", 9.244, 5.194, 8.723], ["Mo", 8.407, 7.79, 8.723], ["Mo", 7.57, 10.387, 8.723], ["Mo", 2.729, 0.0, 8.723], ["Mo", 1.892, 2.597, 8.723], ["Mo", 11.973, 5.194, 8.723], ["Mo", 11.136, 7.79, 8.723], ["Mo", 10.299, 10.387, 8.723], ["Mo", 5.459, 0.0, 8.723], ["Mo", 4.622, 2.597, 8.723], ["Mo", 4.731, 6.492, 6.5], ["Mo", 3.894, 9.089, 6.5], ["Mo", 13.975, 11.686, 6.5], ["Mo", 9.134, 1.298, 6.5], ["Mo", 8.297, 3.895, 6.5], ["Mo", 7.46, 6.492, 6.5], ["Mo", 6.623, 9.089, 6.5], ["Mo", 5.786, 11.686, 6.5], ["Mo", 0.946, 1.298, 6.5], ["Mo", 11.027, 3.895, 6.5], ["Mo", 10.19, 6.492, 6.5], ["Mo", 9.353, 9.089, 6.5], ["Mo", 8.516, 11.686, 6.5], ["Mo", 3.676, 1.298, 6.5], ["Mo", 2.839, 3.895, 6.5], ["Mo", 2.002, 6.492, 6.5], ["Mo", 12.082, 9.089, 6.5], ["Mo", 11.245, 11.686, 6.5], ["Mo", 6.405, 1.298, 6.5], ["Mo", 5.568, 3.895, 6.5], ["Si", 8.236, 5.675, 22.396], ["Si", 5.932, 10.003, 22.396], ["Si", 10.541, 1.348, 22.396], ["Si", 12.543, 7.839, 22.396], ["Si", 10.238, 12.167, 22.396], ["Si", 3.93, 3.512, 22.396], ["Mo", 10.466, 4.05, 22.396], ["Mo", 8.162, 8.378, 22.396], ["Mo", 5.857, 12.706, 22.396], ["Mo", 3.855, 6.214, 22.396], ["Mo", 12.468, 10.542, 22.396], ["Mo", 6.16, 1.886, 22.396], ["Mo", 8.311, 2.973, 22.396], ["Mo", 6.006, 7.301, 22.396], ["Mo", 3.701, 11.629, 22.396], ["Mo", 1.7, 5.137, 22.396], ["Mo", 10.313, 9.465, 22.396], ["Mo", 4.005, 0.809, 22.396], ["Mo", 6.083, 4.594, 23.62], ["Mo", 3.778, 8.921, 23.62], ["Mo", 8.388, 0.266, 23.62], ["Mo", 10.39, 6.757, 23.62], ["Mo", 8.085, 11.085, 23.62], ["Mo", 1.777, 2.43, 23.62], ["Si", 7.236, 2.43, 24.845], ["Si", 4.931, 6.757, 24.845], ["Si", 13.544, 11.085, 24.845], ["Si", 11.542, 4.594, 24.845], ["Si", 9.237, 8.921, 24.845], ["Si", 2.929, 0.266, 24.845], ["Mo", 7.661, 6.759, 24.845], ["Mo", 5.357, 11.087, 24.845], ["Mo", 9.966, 2.431, 24.845], ["Mo", 11.968, 8.923, 24.845], ["Mo", 5.66, 0.267, 24.845], ["Mo", 3.355, 4.595, 24.845], ["Mo", 8.811, 4.592, 24.845], ["Mo", 6.506, 8.92, 24.845], ["Mo", 0.198, 0.264, 24.845], ["Mo", 2.2, 6.756, 24.845], ["Mo", 10.813, 11.084, 24.845], ["Mo", 4.505, 2.428, 24.845], ["Mo", 6.083, 4.594, 26.071], ["Mo", 3.778, 8.921, 26.071], ["Mo", 8.388, 0.266, 26.071], ["Mo", 10.39, 6.757, 26.071], ["Mo", 8.085, 11.085, 26.071], ["Mo", 1.777, 2.43, 26.071], ["Mo", 9.303, 9.084, 15.176], ["Mo", 2.85, 3.933, 15.349], ["Mo", 2.059, 6.537, 15.273], ["Mo", 12.05, 9.057, 15.265], ["Mo", 11.24, 11.64, 15.336], ["Mo", 6.481, 1.285, 15.564], ["Mo", 8.378, 4.004, 15.389], ["Mo", 4.805, 6.503, 15.187], ["Mo", 5.698, 11.583, 15.345], ["Mo", 13.877, 11.618, 15.254], ["Mo", 11.138, 3.971, 15.282], ["Mo", 7.488, 6.537, 15.278], ["Mo", 6.607, 9.054, 15.27], ["Mo", 1.895, 2.582, 13.155], ["Mo", 11.959, 5.208, 13.16], ["Mo", 11.124, 7.78, 13.129], ["Mo", 10.277, 10.417, 13.131], ["Mo", 5.423, 0.019, 13.272], ["Mo", 4.661, 2.579, 13.256], ["Mo", 3.811, 5.162, 13.138], ["Mo", 2.968, 7.795, 13.13], ["Mo", 13.045, 10.369, 13.147], ["Mo", 8.175, 0.029, 13.168], ["Mo", 7.341, 2.591, 13.251], ["Mo", 6.525, 5.146, 13.152], ["Mo", 5.658, 7.814, 13.127], ["Mo", 4.809, 10.384, 13.153], ["Mo", 0.007, 0.012, 13.158], ["Mo", 10.06, 2.592, 13.177], ["Mo", 9.277, 5.191, 13.17], ["Mo", 8.432, 7.762, 13.126], ["Mo", 7.566, 10.428, 13.142], ["Mo", 2.737, 0.001, 13.224], ["Mo", 2.844, 3.88, 10.967], ["Mo", 2.014, 6.488, 10.935], ["Mo", 12.071, 9.092, 10.935], ["Mo", 11.239, 11.704, 10.967], ["Mo", 6.399, 1.303, 10.967], ["Mo", 5.577, 3.874, 10.963], ["Mo", 4.738, 6.479, 10.926], ["Mo", 3.893, 9.094, 10.933], ["Mo", 13.966, 11.694, 10.936], ["Mo", 9.127, 1.312, 10.967], ["Mo", 8.302, 3.889, 10.946], ["Mo", 7.456, 6.486, 10.946], ["Mo", 6.629, 9.09, 10.941], ["Mo", 5.779, 11.691, 10.941], ["Mo", 0.946, 1.291, 10.963], ["Mo", 11.03, 3.891, 10.938], ["Mo", 10.191, 6.485, 10.936], ["Mo", 9.348, 9.099, 10.924], ["Mo", 8.508, 11.706, 10.958], ["Mo", 3.684, 1.295, 10.967], ["Mo", 5.565, 3.884, 15.639], ["Mo", 3.887, 9.024, 15.847], ["Mo", 9.157, 1.271, 15.468], ["Mo", 10.219, 6.578, 15.845], ["Mo", 8.511, 11.66, 15.643], ["Mo", 0.913, 1.314, 15.424], ["Si", 8.192, 5.647, 17.569], ["Si", 5.965, 10.03, 17.554], ["Si", 10.547, 1.323, 17.668], ["Si", 12.527, 7.826, 17.524], ["Si", 10.277, 12.086, 17.619], ["Si", 3.885, 3.586, 17.645], ["Mo", 10.185, 3.929, 17.644], ["Mo", 8.171, 8.352, 17.589], ["Mo", 6.268, 12.809, 17.605], ["Mo", 3.751, 6.196, 17.57], ["Mo", 12.629, 10.51, 17.594], ["Mo", 4.771, 1.152, 17.695], ["Mo", 7.806, 2.834, 17.633], ["Mo", 5.959, 7.326, 17.597], ["Mo", 3.911, 11.706, 17.622], ["Mo", 12.42, 5.131, 17.601], ["Mo", 10.378, 9.474, 17.565], ["Mo", 3.547, 1.286, 15.459], ["Mo", 6.021, 4.588, 18.602], ["Mo", 3.802, 8.926, 18.616], ["Mo", 8.361, 0.27, 18.468], ["Mo", 10.341, 6.737, 18.618], ["Mo", 8.141, 11.122, 18.609], ["Mo", 1.806, 2.419, 18.451], ["Si", 7.217, 2.412, 20.034], ["Si", 4.906, 6.757, 19.963], ["Si", 13.567, 11.102, 19.961], ["Si", 11.503, 4.566, 19.967], ["Si", 9.246, 8.923, 19.961], ["Si", 2.972, 0.298, 19.978], ["Mo", 7.633, 6.748, 19.969], ["Mo", 5.411, 11.099, 19.969], ["Mo", 9.934, 2.408, 19.977], ["Mo", 11.98, 8.908, 19.963], ["Mo", 5.691, 0.258, 20.029], ["Mo", 3.303, 4.598, 19.982], ["Mo", 8.746, 4.579, 19.978], ["Mo", 6.522, 8.935, 19.967], ["Mo", 0.231, 0.272, 19.977], ["Mo", 2.166, 6.762, 19.965], ["Mo", 10.854, 11.083, 19.977], ["Mo", 4.49, 2.452, 20.032], ["Mo", 6.049, 4.599, 21.104], ["Mo", 3.786, 8.929, 21.113], ["Mo", 8.403, 0.252, 21.06], ["Mo", 10.373, 6.749, 21.114], ["Mo", 8.111, 11.089, 21.104], ["Mo", 1.768, 2.433, 21.054]]}, "run_times": ["r²SCAN relaxation of a bulk crystal, in our DFT code (1 atoms): 4 s on 8 vCPUs (AMD EPYC).", "r²SCAN relaxation of a bulk crystal, in our DFT code (8 atoms): 6 s on 16 vCPUs (AMD EPYC).", "r²SCAN relaxation of the bulk crystals on their common plane lattice, in our DFT code (8 atoms): 37 s on 16 vCPUs (AMD EPYC).", "search for the stack's forms with the learned potentials PET-MAD-XS and PET-MAD, 2 runs (196 atoms): 2,257 to 2,467 s each on 16 vCPUs (AMD EPYC).", "r²SCAN relaxation of the stack, in our DFT code, 6 runs (195 to 199 atoms): 36 to 108 s each on one H100.", "r²SCAN single point of a strained bulk crystal, in our DFT code (1 atoms): 146 s on 16 vCPUs (Intel Xeon).", "r²SCAN single point, in our DFT code (195 atoms): 1,876 s on 32 vCPUs (AMD EPYC).", "r²SCAN single point, in our DFT code, 3 runs (100 to 196 atoms): 52 to 93 s each on one H100.", "r²SCAN relaxation of one of the parted halves, in our DFT code, 3 runs (100 to 102 atoms): 138 to 689 s each on 16 vCPUs (AMD EPYC).", "r²SCAN single point, in our DFT code, in which at least one calculation stopped for want of memory, 2 runs: 701 to 1,217 s each on 16 vCPUs (AMD EPYC, Intel Xeon).", "PBEsol relaxation of a bulk crystal, in our DFT code (1 atoms): 6 s on 8 vCPUs (AMD EPYC).", "PBEsol relaxation of a bulk crystal, in our DFT code (8 atoms): 8 s on 16 vCPUs (AMD EPYC).", "PBEsol single point, in our DFT code, in which at least one calculation stopped for want of memory: 659 s on 16 vCPUs (AMD EPYC).", "PBEsol single point, in our DFT code (100 atoms): 1,154 s on 32 vCPUs (Intel Xeon).", "RPBE relaxation of a bulk crystal, in our DFT code (1 atoms): 6 s on 8 vCPUs (AMD EPYC).", "RPBE relaxation of a bulk crystal, in our DFT code (8 atoms): 9 s on 16 vCPUs (AMD EPYC).", "RPBE single point, in our DFT code, in which at least one calculation stopped for want of memory: 867 s on 16 vCPUs (Intel Xeon).", "RPBE single point, in our DFT code (100 atoms): 1,083 s on 32 vCPUs (Intel Xeon).", "PBEsol single point, in our DFT code (102 atoms): 657 s on 16 vCPUs (AMD EPYC).", "RPBE single point, in our DFT code (102 atoms): 2,049 s on 16 vCPUs (Intel Xeon).", "PBEsol single point, in our DFT code, 2 runs (195 to 196 atoms): 46 to 52 s each on one H100.", "RPBE single point, in our DFT code, 2 runs (195 to 196 atoms): 46 to 53 s each on one H100.", "PBEsol single point of a strained bulk crystal, in our DFT code (1 atoms): 34 s on 16 vCPUs (AMD EPYC).", "RPBE single point of a strained bulk crystal, in our DFT code (1 atoms): 57 s on 16 vCPUs (Intel Xeon).", "r²SCAN transmission in our DFT code, 2 runs (433 to 434 atoms): 319 s each on one H100.", "PBEsol transmission in our DFT code (433 atoms): 265 s on one H100.", "LAK transmission in our DFT code (433 atoms): 828 s on one H100."]}